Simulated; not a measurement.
{"material": "amorphous SiO₂/largely crystalline HfO₂ with an oxide layer of 50% Tm and 50% Zr", "family": "dipole layers between amorphous silica and largely crystalline hafnia", "design": {"dopant": "Tm", "codopant": "Zr", "share": 50}, "added_cations_1e14_per_cm2": {"Tm": 3.63, "Zr": 3.63}, "method": "Learned potentials made this structure. NEP89 quenched the two films, and PET-MAD relaxed them, and then, with every mass set to 25 u, melted the middle of the stack at 5000 K, held it at 3200 K for 4.5 ps, cooled it to 1400 K in 9 ps and then to 100 K, and relaxed it. r²SCAN in our DFT code at 500 eV (PAW, Γ point, dipole correction) then relaxed it for up to 12 steps, towards 0.12 eV/Å. Atoms tagged 0 stayed where the potentials put them, and those tagged 2 moved as one body. The undoped stacks' and crystalline oxides' values were calculated beforehand in our DFT code, with the same PAW files. A threshold shift is the vacuum step of a blank, which is the same stack with a layer of HfO₂, less this stack's. The learned potential is poor for open 4f shells, so it melted Lu in place of Tm, and only the DFT relaxation tells the two apart. There Tm is trivalent, with its 4f electrons held in the core, so their levels are left out of the gap.", "check_against_measurements": "This method missed its check: for six elements, differences between mean shifts were 0.32 V off, where 0.25 was allowed and predicting no change gives 0.44. That supports a large change's direction, and not its size. The other quantities are unchecked. No measured shift was compared for Tm. No measured shift was compared for Zr.", "limits": "There is no silicon channel, gate metal or fixed charge, and the layer was put at the interface by hand. The potentials have no explicit long-range electrostatics. PET-MAD's energies favour large dipoles more than r²SCAN's do, so it probably exaggerates differences between layers. The slab's free faces can set its gap. The melt's height is fixed by an assumed volume for each oxide, which the added thickness mostly repeats.", "note": "This is one small glass. Its step scatters from glass to glass by 0.6 to 1.2 V, depending on the layer, so only the mean of many is a prediction. A state's shares are as our DFT code divides it among the atoms, and another division would give other shares.", "caution": "Some of these results are doubtful; see the notes after them.", "zero_of_the_shifts": "The blank only adds HfO₂ to HfO₂, which should shift nothing, yet its vacuum step lies 0.26 ± 0.05 V from that of the stack with no layer, for an unknown cause. So the zero of these shifts is unsure by about that much, and those from the blank were mostly more negative than the measured ones. This layer's mean shift is negative from the blank and positive from the stack with no layer, so the calculation doesn't show which way it moves a threshold.", "threshold_shift_of_all_cells_V": {"mean": -0.135, "standard_error": 0.071, "cells": 128, "mean_from_the_stack_with_no_layer": 0.13}, "r2SCAN": {"vacuum_step_hafnia_less_silica_eV": -0.997, "slab_gap_eV": 4.361, "highest_filled_state_shares": {"O": 0.95, "Si": 0.0, "Hf": 0.04, "Tm": 0.0, "Zr": 0.01}, "lowest_empty_state_shares": {"O": 0.47, "Si": 0.09, "Hf": 0.3, "Tm": 0.04, "Zr": 0.1}, "threshold_shift_V": -0.523, "largest_force_left_eV_per_angstrom": 0.116, "dopants": {"Tm": {"effective_coordination_number": 5.07, "oxygen_bond_angstrom": 2.207, "share_of_its_oxygens_on_Si": 0.67, "share_of_its_oxygens_on_Hf": 0.28}, "Zr": {"effective_coordination_number": 5.11, "oxygen_bond_angstrom": 2.077, "share_of_its_oxygens_on_Si": 0.23, "share_of_its_oxygens_on_Hf": 0.77}}, "Si_O_Si_bridges": 40, "oxygens_on_one_Si": 15, "O_O_bonds": 0}, "structure_from_the_learned_potentials": {"cell_angstrom": [10.5, 10.5, 29.0], "elements": "O Si O Si O O O Si O O Si Si O O Si Si O Si O Si O O O O O O Si O O Si Si O Si O O O O O O O O O Si O Si Si Si Si O O O O O O O O Si Si O O O O Si Si O O Si O O O O Si O O Hf O Hf O O O O O O O Hf Hf O Hf O O O O O O O O O O O Hf O Hf O O O Hf Hf O Hf O Hf O O O O Hf O O O O O Hf Hf Hf O Hf O Hf O O O O O Hf Hf O Hf Hf Hf O Hf O Hf O Tm O Zr Tm O O O O O O O O O O Tm O O Tm Zr Zr Zr O", "tags": "1001101011100111000101100011100111001000000110010111100010001011001111101211211111111112221221112222222121112221222121212221111122212112222111221111111111111111111111", "positions_angstrom": [[8.785, 4.005, 9.834], [8.084, 5.656, 6.526], [2.458, 1.23, 7.722], [7.496, 0.503, 11.78], [4.203, 6.375, 9.884], [4.621, 7.228, 5.431], [2.319, 2.892, 9.828], [8.967, 0.831, 7.11], [2.393, 9.849, 13.234], [6.032, 8.102, 10.455], [2.575, 3.228, 11.429], [7.81, 8.662, 6.728], [7.625, 8.585, 8.361], [9.64, 5.94, 13.558], [4.84, 7.217, 11.113], [6.672, 9.226, 9.5], [8.011, 5.58, 8.154], [2.859, 3.557, 5.693], [8.404, 7.239, 6.199], [8.904, 6.99, 12.452], [5.014, 1.647, 7.169], [7.665, 10.167, 10.359], [8.556, 10.387, 12.831], [6.356, 9.006, 6.096], [0.539, 3.223, 7.891], [4.599, 8.04, 7.894], [7.461, 3.172, 10.397], [8.739, 6.368, 10.908], [7.621, 7.59, 13.162], [5.016, 5.669, 5.845], [3.93, 6.607, 8.321], [7.977, 2.015, 11.404], [1.264, 7.314, 9.238], [4.117, 3.712, 11.555], [9.648, 1.973, 6.162], [4.716, 5.544, 7.423], [0.425, 0.353, 10.848], [10.43, 6.488, 8.878], [6.643, 5.344, 5.761], [5.637, 10.237, 8.684], [2.336, 6.854, 8.078], [2.965, 3.714, 7.304], [6.07, 1.26, 8.316], [7.317, 5.096, 15.401], [2.308, 0.995, 13.61], [10.417, 3.417, 6.372], [4.815, 8.59, 6.365], [3.432, 8.568, 13.444], [9.85, 0.458, 8.405], [3.904, 8.262, 11.916], [8.643, 7.782, 16.414], [1.604, 4.336, 12.02], [1.682, 7.084, 10.737], [3.967, 4.629, 5.098], [7.546, 1.38, 7.668], [0.984, 8.976, 8.97], [5.84, 4.443, 15.214], [3.644, 0.997, 6.58], [3.87, 9.921, 6.15], [9.304, 4.615, 6.141], [2.43, 1.816, 12.232], [1.226, 3.705, 5.389], [9.039, 5.631, 9.456], [5.375, 4.479, 12.185], [8.76, 9.914, 6.322], [3.258, 1.998, 5.333], [0.272, 10.268, 9.439], [0.741, 1.005, 14.147], [6.297, 2.413, 9.466], [5.173, 6.095, 12.228], [3.137, 7.671, 17.796], [2.073, 2.758, 8.257], [8.661, 10.432, 20.016], [3.284, 9.158, 22.08], [8.461, 3.624, 18.296], [8.704, 5.252, 19.676], [1.532, 8.044, 22.366], [1.331, 5.275, 19.322], [1.65, 7.744, 20.192], [3.582, 2.249, 18.135], [3.449, 1.331, 14.654], [6.673, 7.792, 18.275], [1.613, 2.423, 20.292], [10.382, 2.703, 18.334], [3.249, 1.208, 19.865], [1.293, 4.194, 17.506], [7.029, 10.297, 18.094], [10.283, 0.131, 23.468], [8.531, 4.229, 23.894], [5.03, 4.228, 23.902], [1.64, 10.164, 16.518], [8.534, 1.423, 23.843], [1.534, 9.483, 23.892], [4.813, 7.828, 20.055], [4.919, 5.284, 19.891], [1.375, 10.463, 19.9], [10.282, 9.159, 22.079], [8.531, 9.481, 23.894], [5.032, 6.671, 23.845], [3.284, 5.378, 23.47], [10.279, 1.381, 21.884], [3.284, 0.128, 23.471], [1.529, 6.673, 23.837], [8.53, 2.541, 20.174], [1.528, 1.424, 23.841], [10.316, 1.251, 19.781], [10.302, 6.478, 19.819], [6.736, 4.87, 18.199], [6.782, 0.129, 23.471], [3.285, 3.909, 22.08], [8.53, 2.793, 22.368], [8.502, 7.764, 20.129], [6.778, 3.91, 22.081], [3.284, 1.382, 21.888], [5.033, 9.48, 23.898], [5.006, 3.743, 18.507], [6.777, 6.632, 21.889], [4.997, 0.086, 16.687], [6.78, 9.16, 22.078], [5.203, 0.028, 19.968], [10.282, 6.631, 21.884], [8.531, 8.044, 22.368], [6.781, 5.378, 23.472], [1.416, 9.205, 18.35], [3.354, 4.994, 17.831], [8.56, 8.852, 18.305], [6.687, 2.352, 18.398], [5.154, 9.26, 18.441], [1.535, 4.231, 23.894], [3.283, 6.632, 21.887], [5.036, 1.422, 23.847], [4.898, 2.613, 20.262], [8.534, 6.67, 23.838], [3.16, 0.969, 16.581], [3.232, 6.444, 19.586], [10.283, 3.907, 22.079], [5.032, 8.042, 22.37], [1.534, 2.793, 22.367], [10.283, 5.379, 23.468], [10.404, 7.798, 18.309], [6.993, 1.01, 19.883], [9.757, 4.896, 17.121], [5.031, 2.792, 22.371], [6.781, 1.384, 21.887], [6.654, 9.303, 13.956], [2.498, 7.313, 14.034], [6.772, 6.33, 19.668], [0.034, 10.02, 12.702], [3.277, 10.164, 18.449], [10.072, 10.385, 17.96], [6.086, 0.188, 12.456], [5.573, 3.171, 16.218], [6.651, 4.278, 11.233], [5.665, 3.947, 13.68], [1.617, 2.503, 16.452], [8.513, 2.357, 16.578], [4.617, 8.696, 14.502], [7.62, 0.032, 15.364], [1.218, 6.268, 12.582], [4.739, 5.606, 15.493], [1.497, 5.553, 15.979], [10.381, 1.256, 16.247], [8.984, 6.069, 15.612], [6.728, 1.287, 16.486], [3.155, 6.561, 16.02], [10.204, 7.99, 12.348]]}, "structure_after_r2SCAN": {"cell_angstrom": [10.5, 10.5, 29.0], "elements": "O Si O Si O O O Si O O Si Si O O Si Si O Si O Si O O O O O O Si O O Si Si O Si O O O O O O O O O Si O Si Si Si Si O O O O O O O O Si Si O O O O Si Si O O Si O O O O Si O O Hf O Hf O O O O O O O Hf Hf O Hf O O O O O O O O O O O Hf O Hf O O O Hf Hf O Hf O Hf O O O O Hf O O O O O Hf Hf Hf O Hf O Hf O O O O O Hf Hf O Hf Hf Hf O Hf O Hf O Tm O Zr Tm O O O O O O O O O O Tm O O Tm Zr Zr Zr O", "tags": "1001101011100111000101100011100111001000000110010111100010001011001111101211211111111112221221112222222121112221222121212221111122212112222111221111111111111111111111", "positions_angstrom": [[8.863, 3.994, 9.804], [8.084, 5.656, 6.526], [2.458, 1.23, 7.722], [7.598, 0.504, 11.817], [4.232, 6.417, 9.878], [4.621, 7.228, 5.431], [2.309, 3.044, 9.779], [8.967, 0.831, 7.11], [2.555, 10.086, 13.187], [6.099, 8.126, 10.444], [2.683, 3.335, 11.336], [7.81, 8.662, 6.728], [7.625, 8.585, 8.361], [9.669, 5.875, 13.402], [4.875, 7.291, 11.079], [6.706, 9.262, 9.5], [8.011, 5.58, 8.154], [2.859, 3.557, 5.693], [8.404, 7.239, 6.199], [8.967, 6.97, 12.345], [5.014, 1.647, 7.169], [7.696, 10.195, 10.372], [8.696, 10.344, 12.823], [6.356, 9.006, 6.096], [0.539, 3.223, 7.891], [4.599, 8.04, 7.894], [7.534, 3.161, 10.376], [8.682, 6.405, 10.832], [7.792, 7.556, 13.265], [5.016, 5.669, 5.845], [3.93, 6.607, 8.321], [8.038, 2.025, 11.417], [1.271, 7.307, 9.25], [4.226, 3.811, 11.339], [9.648, 1.973, 6.162], [4.716, 5.544, 7.423], [0.445, 0.366, 10.831], [10.43, 6.488, 8.878], [6.643, 5.344, 5.761], [5.637, 10.237, 8.684], [2.336, 6.854, 8.078], [2.965, 3.714, 7.304], [6.07, 1.26, 8.316], [7.143, 5.402, 15.212], [2.341, 1.236, 13.411], [10.417, 3.417, 6.372], [4.815, 8.59, 6.365], [3.58, 8.794, 13.362], [9.85, 0.458, 8.405], [3.957, 8.379, 11.836], [8.354, 8.262, 15.971], [1.769, 4.388, 12.088], [1.71, 7.052, 10.738], [3.967, 4.629, 5.098], [7.546, 1.38, 7.668], [0.984, 8.976, 8.97], [5.689, 4.717, 14.984], [3.644, 0.997, 6.58], [3.87, 9.921, 6.15], [9.304, 4.615, 6.141], [2.582, 1.854, 11.962], [1.226, 3.705, 5.389], [9.055, 5.625, 9.427], [5.447, 4.557, 12.042], [8.76, 9.914, 6.322], [3.258, 1.998, 5.333], [0.278, 10.27, 9.432], [0.755, 1.243, 13.852], [6.342, 2.4, 9.474], [5.259, 6.169, 12.17], [3.026, 8.14, 17.555], [2.073, 2.758, 8.257], [8.524, 10.991, 19.788], [3.111, 9.717, 21.773], [8.286, 4.142, 18.014], [8.542, 5.793, 19.356], [1.358, 8.603, 22.059], [1.165, 5.825, 18.981], [1.452, 8.286, 19.878], [3.36, 2.768, 17.865], [3.382, 1.81, 14.452], [6.468, 8.263, 17.904], [1.447, 2.965, 19.994], [10.189, 3.248, 18.079], [3.063, 1.711, 19.577], [1.088, 4.614, 17.202], [6.867, 10.759, 17.876], [10.109, 0.69, 23.162], [8.358, 4.788, 23.588], [4.857, 4.787, 23.595], [1.479, 10.604, 16.228], [8.36, 1.982, 23.536], [1.361, 10.042, 23.585], [4.684, 8.35, 19.788], [4.732, 5.811, 19.587], [1.202, 10.999, 19.586], [10.108, 9.717, 21.772], [8.358, 10.039, 23.587], [4.858, 7.23, 23.538], [3.11, 5.937, 23.164], [10.106, 1.94, 21.577], [3.111, 0.686, 23.164], [1.356, 7.231, 23.53], [8.34, 3.087, 19.89], [1.355, 1.983, 23.534], [10.136, 1.779, 19.492], [10.123, 7.012, 19.494], [6.552, 5.36, 17.935], [6.609, 0.688, 23.164], [3.111, 4.468, 21.773], [8.357, 3.352, 22.062], [8.327, 8.308, 19.752], [6.605, 4.468, 21.774], [3.11, 1.94, 21.582], [4.859, 10.038, 23.591], [4.839, 4.223, 18.235], [6.603, 7.191, 21.582], [4.868, 0.569, 16.42], [6.606, 9.719, 21.772], [5.012, 0.559, 19.678], [10.108, 7.19, 21.577], [8.357, 8.603, 22.061], [6.607, 5.936, 23.166], [1.23, 9.703, 18.06], [3.2, 5.461, 17.531], [8.378, 9.307, 17.867], [6.54, 2.815, 18.12], [4.967, 9.759, 18.174], [1.362, 4.789, 23.587], [3.11, 7.191, 21.58], [4.862, 1.981, 23.54], [4.726, 3.141, 19.97], [8.36, 7.228, 23.531], [2.973, 1.457, 16.34], [3.05, 6.949, 19.319], [10.11, 4.466, 21.772], [4.859, 8.6, 22.063], [1.36, 3.352, 22.06], [10.11, 5.937, 23.161], [10.223, 8.277, 17.916], [6.845, 1.498, 19.624], [9.602, 5.41, 16.813], [4.858, 3.35, 22.064], [6.607, 1.942, 21.58], [6.96, 9.396, 14.16], [2.522, 7.647, 13.932], [6.586, 6.862, 19.36], [0.208, 9.978, 12.687], [3.098, 10.659, 18.158], [9.885, 10.865, 17.666], [6.24, 0.202, 12.589], [5.367, 3.547, 16.062], [6.756, 4.331, 11.153], [5.68, 4.003, 13.536], [1.366, 2.902, 16.16], [8.342, 2.896, 16.297], [4.782, 8.864, 14.405], [7.856, 0.474, 15.38], [1.296, 6.3, 12.674], [4.569, 5.862, 15.107], [1.404, 5.904, 15.623], [10.104, 1.603, 15.846], [8.754, 6.437, 15.256], [6.629, 1.727, 16.284], [3.095, 6.859, 15.871], [10.256, 7.966, 12.262]]}, "notes_on_the_results": {"known_limit": "Where our DFT code holds a lanthanide's 4f shell in the core, it uses pslibrary's PAW files with an added f projector. That projector was set by agreement with VASP, so a repeat in VASP isn't wholly independent. "}, "run_times": ["melt and quench of 2 cells with the learned potential PET-MAD, 64 runs (166 atoms): 2,627 to 6,850 s each on 4 vCPUs (AMD EPYC, Intel Xeon).", "r²SCAN relaxation in our DFT code, 128 runs (166 atoms): 137 to 1,995 s each on 16 vCPUs (AMD EPYC, Intel Xeon).", "HSE06 single point in our DFT code, 4 runs (166 atoms): 693 to 1,357 s each on 16 vCPUs (AMD EPYC, Intel Xeon)."]}